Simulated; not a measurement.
{"formula": "NiSn(SO4)2", "space_group": "C2/m", "property": "Bader charges", "method": {"name": "r²SCAN+U (U = 2.4 eV on Ni), with Bader's analysis of the density", "program": "our DFT code", "known_error": "In our tests on over 100 crystals, our DFT code's and VASP's mean charges of an element differed by 0.01 e in the median, and by about 0.3 e at most, in perchlorates, where our DFT code's match a calculation with all the electrons."}, "notes": ["A Bader charge is not an oxidation state: in a salt it's usually smaller, and in an alloy it also counts how the atoms share the space.", "Our own script averages the atoms' charges, and gives any maximum of the density on a bond between two like atoms of a non-metal or metalloid to those atoms.", "The values leave out spin–orbit coupling.", "The remaining notes are on the crystal's structure and ground state.", "In our tests on oxides of divalent Mn or Ni, the gap in r²SCAN with a U was mostly too narrow, by up to 1.8 eV.", "r²SCAN+U can choose the wrong magnetic order, or give one to a crystal that really has none."], "structure": {"cell": {"a": 8.059, "b": 5.218, "c": 7.318, "beta": 93.63}, "sites": [["Ni", "2a", 0, 0, 0], ["Sn", "2c", 0, 0, 0.5], ["S", "4i", 0.3684, 0, 0.2169], ["O", "4i", 0.246, 0, 0.0626], ["O", "4i", 0.2982, 0, 0.3986], ["O", "8j", 0.0235, 0.2671, 0.7923]], "relaxed_in": "r²SCAN+U (U = 2.4 eV on Ni)", "starting_structure": "a calculated one from the Alexandria database"}, "values": {"mean_charges_e": {"Ni": 1.48, "Sn": 1.64, "S": 4.08, "O": -1.41}, "mean_basin_volumes_Å3": {"Ni": 8.7, "Sn": 20.1, "S": 3.5, "O": 14.5}}, "ground_state": {"method": "r²SCAN+U", "program": "our DFT code", "energy_above_hull_meV_per_atom": 47, "magnetic_order": "antiferromagnetic"}, "run_times": {"this_property": ["Our DFT code, r²SCAN+U single point with Bader charges (24 atoms, 144 k-points, spin-polarised): 45 s on 16 vCPUs (AMD EPYC)."]}}